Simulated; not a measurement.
{"material": "amorphous SiO₂/largely crystalline HfO₂ with an oxide layer of 75% W and 25% Pb", "family": "dipole layers between amorphous silica and largely crystalline hafnia", "design": {"dopant": "Pb", "codopant": "W", "share": 75}, "added_cations_1e14_per_cm2": {"Pb": 1.81, "W": 5.44}, "method": "Learned potentials made this structure. NEP89 quenched the two films, and PET-MAD relaxed them, and then, with every mass set to 25 u, melted the middle of the stack at 5000 K, held it at 3200 K for 4.5 ps, cooled it to 1400 K in 9 ps and then to 100 K, and relaxed it. r²SCAN at 500 eV (PAW, Γ point, dipole correction) then relaxed it for up to 12 steps, towards 0.12 eV/Å. Atoms tagged 0 stayed where the potentials put them, and those tagged 2 moved as one body. The undoped stacks' and crystalline oxides' values were calculated beforehand in the DFT code, with the same PAW files. A threshold shift is the vacuum step of a blank, which is the same stack with a layer of HfO₂, less this stack's.", "check_against_measurements": "This method missed its check: for six elements, differences between mean shifts were 0.32 V off, where 0.25 was allowed and predicting no change gives 0.44. That supports a large change's direction, and not its size. The other quantities are unchecked. No measured shift was compared for Pb. No measured shift was compared for W.", "limits": "There is no silicon channel, gate metal or fixed charge, and the layer was put at the interface by hand. The potentials have no explicit long-range electrostatics. PET-MAD's energies favour large dipoles more than r²SCAN's do, so it probably exaggerates differences between layers. The slab's free faces can set its gap. The melt's height is fixed by an assumed volume for each oxide, which the added thickness mostly repeats.", "note": "This is one small glass. Its step scatters from glass to glass by 0.6 to 1.2 V, depending on the layer, so only the mean of many is a prediction. A state's shares are as the DFT code divides it among the atoms, and another division would give other shares.", "zero_of_the_shifts": "The blank only adds HfO₂ to HfO₂, which should shift nothing, yet its vacuum step lies 0.26 ± 0.05 V from that of the stack with no layer, for an unknown cause. So the zero of these shifts is unsure by about that much, and those from the blank were mostly more negative than the measured ones.", "threshold_shift_of_all_cells_V": {"mean": -0.523, "standard_error": 0.065, "cells": 128, "mean_from_the_stack_with_no_layer": -0.258}, "r2SCAN": {"vacuum_step_hafnia_less_silica_eV": -1.296, "slab_gap_eV": 2.946, "highest_filled_state_shares": {"O": 0.96, "Si": 0.0, "Hf": 0.03, "W": 0.01, "Pb": 0.0}, "lowest_empty_state_shares": {"O": 0.4, "Si": 0.0, "Hf": 0.06, "W": 0.54, "Pb": 0.0}, "threshold_shift_V": 0.298, "largest_force_left_eV_per_angstrom": 0.088, "dopants": {"Pb": {"effective_coordination_number": 2.48, "oxygen_bond_angstrom": 2.254, "share_of_its_oxygens_on_Si": 0.6, "share_of_its_oxygens_on_Hf": 0.0}, "W": {"effective_coordination_number": 4.46, "oxygen_bond_angstrom": 1.831, "share_of_its_oxygens_on_Si": 0.08, "share_of_its_oxygens_on_Hf": 0.56}}, "Si_O_Si_bridges": 45, "oxygens_on_one_Si": 6, "O_O_bonds": 0}, "structure_from_the_learned_potentials": {"cell_angstrom": [10.5, 10.5, 31.0], "elements": "O O Si Si Si Si O Si O O O Si O O O O O O O O Si Si Si Si O O O O O O O Si O O O O O O Si O Si O O O Si Si Si Si O O Si Si Si O O O Si O O O O O O Si Si Si O O O O O O Hf O O O Hf O Hf O O Hf Hf O Hf O O O O Hf O Hf Hf O O O O O O O O O O O O O O O O Hf O O Hf Hf O Hf O O O O Hf Hf Hf O Hf Hf Hf Hf O O O O O O Hf O O O O Hf Hf O O Hf W W O W O O O O O O W O O O O O O O O O O O Pb O O Pb W W", "tags": "0100001111100111010100100100001000100110110110111110111110110001001100001121112222212221222111221122212121111112122221121212122112112221121121211111111111111111111111111111", "positions_angstrom": [[1.488, 1.186, 7.168], [3.349, 1.363, 10.045], [5.208, 3.607, 6.512], [2.001, 6.512, 8.733], [0.108, 1.765, 7.863], [2.524, 10.424, 6.942], [9.402, 1.136, 13.049], [6.578, 10.133, 12.577], [2.074, 3.319, 10.964], [2.579, 8.762, 12.213], [5.03, 9.723, 12.866], [10.142, 4.735, 8.163], [2.964, 9.984, 8.461], [8.703, 7.729, 10.378], [4.506, 9.528, 10.408], [7.475, 9.599, 13.798], [0.076, 7.246, 5.369], [8.618, 7.407, 13.105], [6.92, 10.474, 6.381], [6.361, 7.325, 14.427], [5.449, 0.636, 6.715], [6.545, 5.991, 6.654], [3.651, 6.177, 11.146], [3.738, 6.014, 6.377], [5.057, 3.62, 8.129], [6.704, 4.031, 10.235], [7.717, 6.801, 5.898], [5.443, 2.107, 6.036], [2.614, 6.814, 5.545], [1.752, 9.341, 6.011], [2.51, 6.905, 10.195], [5.653, 4.68, 9.192], [9.348, 0.839, 7.354], [1.266, 7.563, 7.737], [7.044, 9.557, 11.135], [9.539, 5.99, 7.342], [3.376, 6.123, 7.962], [4.672, 7.32, 11.697], [8.25, 4.175, 10.619], [9.103, 8.836, 6.484], [4.151, 8.844, 11.825], [0.569, 1.754, 9.41], [10.342, 3.314, 7.382], [6.768, 1.24, 12.507], [8.14, 2.136, 12.782], [9.23, 7.217, 6.298], [1.832, 1.835, 10.476], [7.808, 8.095, 14.306], [4.509, 5.172, 10.228], [9.099, 4.337, 9.292], [10.334, 0.185, 12.109], [4.172, 0.146, 9.34], [1.189, 8.116, 12.748], [7.631, 3.216, 13.84], [8.672, 5.419, 11.556], [0.316, 7.094, 11.768], [9.181, 6.939, 11.698], [7.96, 9.428, 8.578], [0.216, 9.381, 12.999], [9.524, 10.209, 10.754], [6.523, 4.466, 6.086], [3.907, 4.44, 5.949], [3.986, 0.092, 6.195], [8.308, 9.289, 10.166], [1.427, 7.761, 6.12], [8.323, 10.082, 7.152], [1.219, 0.904, 11.686], [2.865, 5.609, 12.434], [5.176, 6.732, 6.187], [1.083, 5.178, 8.773], [6.45, 5.825, 8.305], [5.37, 0.556, 8.334], [7.45, 9.865, 21.06], [0.136, 4.054, 18.84], [7.467, 4.255, 23.809], [2.519, 4.863, 19.245], [4.354, 7.678, 21.784], [3.959, 9.522, 20.84], [7.468, 8.036, 25.188], [0.472, 6.789, 23.606], [3.968, 4.26, 23.818], [5.718, 5.371, 24.092], [3.966, 8.038, 25.194], [0.401, 6.158, 20.174], [5.718, 0.127, 24.1], [0.468, 4.259, 23.818], [9.217, 1.49, 25.581], [7.758, 4.261, 20.756], [2.217, 1.494, 25.588], [3.967, 2.79, 25.212], [5.718, 1.492, 25.578], [0.099, 7.452, 21.608], [7.476, 6.48, 21.356], [5.218, 2.959, 21.462], [2.218, 9.187, 25.625], [2.218, 3.939, 25.631], [5.193, 4.2, 19.019], [5.546, 0.374, 16.778], [9.214, 3.935, 25.63], [0.47, 9.513, 23.808], [3.96, 1.541, 23.625], [6.252, 8.206, 21.551], [2.216, 6.744, 25.572], [3.951, 8.991, 18.308], [7.466, 1.537, 23.623], [7.608, 1.304, 20.358], [0.626, 0.056, 16.763], [5.486, 5.725, 21.848], [7.624, 6.427, 19.313], [3.989, 1.207, 21.294], [2.177, 0.488, 22.008], [3.956, 6.789, 23.608], [0.339, 0.942, 21.291], [0.47, 8.037, 25.193], [5.72, 9.183, 25.62], [2.218, 0.133, 24.106], [7.468, 9.51, 23.802], [2.396, 5.196, 21.957], [5.304, 3.309, 16.207], [3.966, 9.514, 23.808], [1.133, 5.879, 18.173], [0.467, 2.79, 25.213], [7.148, 2.572, 21.651], [9.219, 6.74, 25.56], [8.15, 7.561, 17.565], [9.218, 5.37, 24.092], [2.217, 5.377, 24.097], [4.035, 4.562, 20.653], [5.844, 0.386, 22.027], [5.721, 3.936, 25.631], [8.728, 8.171, 21.239], [2.769, 2.842, 20.792], [5.716, 6.742, 25.559], [0.469, 1.542, 23.625], [7.468, 2.788, 25.209], [10.335, 2.814, 21.327], [9.203, 0.113, 22.026], [9.216, 9.18, 25.618], [9.273, 5.814, 22.076], [8.757, 4.667, 18.996], [9.219, 0.127, 24.101], [3.778, 7.034, 20.041], [7.466, 6.783, 23.604], [1.12, 4.168, 20.707], [5.26, 7.105, 15.933], [2.513, 8.678, 19.87], [9.605, 6.11, 17.674], [0.37, 10.055, 18.368], [3.737, 7.787, 15.403], [2.19, 7.973, 21.667], [1.597, 7.883, 18.406], [6.139, 8.266, 17.003], [1.465, 7.172, 14.041], [0.603, 9.143, 20.415], [2.653, 5.822, 14.658], [10.219, 0.96, 19.27], [8.657, 2.83, 11.39], [8.584, 8.05, 15.688], [4.776, 1.005, 19.369], [1.995, 4.224, 14.368], [6.936, 5.83, 16.565], [9.432, 8.915, 18.252], [4.455, 5.473, 14.666], [6.878, 9.481, 19.13], [7.559, 3.671, 17.834], [2.046, 5.835, 16.35], [5.4, 3.223, 13.918], [2.141, 10.412, 19.148], [4.626, 5.902, 17.217], [0.84, 4.356, 12.319], [5.927, 4.441, 17.387], [5.322, 10.147, 18.312]]}, "structure_after_r2SCAN": {"cell_angstrom": [10.5, 10.5, 31.0], "elements": "O O Si Si Si Si O Si O O O Si O O O O O O O O Si Si Si Si O O O O O O O Si O O O O O O Si O Si O O O Si Si Si Si O O Si Si Si O O O Si O O O O O O Si Si Si O O O O O O Hf O O O Hf O Hf O O Hf Hf O Hf O O O O Hf O Hf Hf O O O O O O O O O O O O O O O O Hf O O Hf Hf O Hf O O O O Hf Hf Hf O Hf Hf Hf Hf O O O O O O Hf O O O O Hf Hf O O Hf W W O W O O O O O O W O O O O O O O O O O O Pb O O Pb W W", "tags": "0100001111100111010100100100001000100110110110111110111110110001001100001121112222212221222111221122212121111112122221121212122112112221121121211111111111111111111111111111", "positions_angstrom": [[1.488, 1.186, 7.168], [3.355, 1.384, 10.022], [5.208, 3.607, 6.512], [2.001, 6.512, 8.733], [0.108, 1.765, 7.863], [2.524, 10.424, 6.942], [9.479, 1.136, 13.026], [6.667, 10.126, 12.596], [2.032, 3.349, 10.965], [2.653, 8.785, 12.19], [5.133, 9.668, 12.875], [10.142, 4.735, 8.163], [2.964, 9.984, 8.461], [8.839, 7.741, 10.396], [4.555, 9.551, 10.412], [7.6, 9.663, 13.823], [0.076, 7.246, 5.369], [8.661, 7.439, 13.116], [6.92, 10.474, 6.381], [6.589, 7.43, 14.651], [5.449, 0.636, 6.715], [6.545, 5.991, 6.654], [3.658, 6.158, 11.155], [3.738, 6.014, 6.377], [5.057, 3.62, 8.129], [6.728, 4.078, 10.244], [7.717, 6.801, 5.898], [5.443, 2.107, 6.036], [2.614, 6.814, 5.545], [1.752, 9.341, 6.011], [2.511, 6.886, 10.205], [5.653, 4.68, 9.192], [9.348, 0.839, 7.354], [1.266, 7.563, 7.737], [7.123, 9.528, 11.158], [9.539, 5.99, 7.342], [3.376, 6.123, 7.962], [4.711, 7.301, 11.661], [8.274, 4.203, 10.638], [9.103, 8.836, 6.484], [4.229, 8.834, 11.816], [0.572, 1.763, 9.406], [10.342, 3.314, 7.382], [6.823, 1.24, 12.52], [8.199, 2.12, 12.807], [9.23, 7.217, 6.298], [1.842, 1.858, 10.46], [8.01, 8.192, 14.378], [4.493, 5.147, 10.221], [9.114, 4.34, 9.306], [10.396, 0.18, 12.083], [4.172, 0.146, 9.34], [1.296, 8.133, 12.795], [7.771, 3.148, 13.948], [8.751, 5.431, 11.579], [0.406, 7.048, 11.896], [9.272, 6.949, 11.737], [7.96, 9.428, 8.578], [0.284, 9.382, 12.985], [9.577, 10.225, 10.728], [6.523, 4.466, 6.086], [3.907, 4.44, 5.949], [3.986, 0.092, 6.195], [8.37, 9.28, 10.161], [1.427, 7.761, 6.12], [8.323, 10.082, 7.152], [1.275, 0.904, 11.67], [2.919, 5.602, 12.482], [5.176, 6.732, 6.187], [1.083, 5.178, 8.773], [6.45, 5.825, 8.305], [5.37, 0.556, 8.334], [7.968, 10.21, 21.314], [0.672, 4.349, 19.058], [7.983, 4.613, 24.048], [3.035, 5.219, 19.463], [4.88, 8.028, 22.025], [4.466, 9.855, 21.052], [7.984, 8.394, 25.427], [0.989, 7.147, 23.846], [4.484, 4.619, 24.058], [6.234, 5.729, 24.331], [4.482, 8.397, 25.433], [0.868, 6.454, 20.371], [6.234, 0.485, 24.34], [0.984, 4.618, 24.057], [9.734, 1.848, 25.82], [8.281, 4.614, 20.995], [2.733, 1.853, 25.827], [4.484, 3.149, 25.451], [6.234, 1.85, 25.817], [0.606, 7.746, 21.821], [7.997, 6.823, 21.554], [5.733, 3.321, 21.708], [2.734, 9.545, 25.864], [2.734, 4.297, 25.87], [5.763, 4.615, 19.292], [6.062, 0.646, 17.015], [9.73, 4.293, 25.869], [0.987, 9.872, 24.047], [4.476, 1.9, 23.864], [6.772, 8.554, 21.775], [2.732, 7.102, 25.811], [4.446, 9.294, 18.569], [7.982, 1.895, 23.862], [8.14, 1.665, 20.652], [1.165, 0.319, 16.94], [6.005, 6.083, 22.092], [8.196, 6.757, 19.515], [4.505, 1.565, 21.531], [2.688, 0.837, 22.224], [4.472, 7.148, 23.847], [0.848, 1.183, 21.43], [0.986, 8.395, 25.432], [6.236, 9.541, 25.859], [2.734, 0.491, 24.345], [7.984, 9.868, 24.041], [2.887, 5.541, 22.188], [5.823, 3.532, 16.475], [4.482, 9.872, 24.048], [1.636, 6.156, 18.368], [0.984, 3.148, 25.452], [7.658, 2.944, 21.914], [9.735, 7.098, 25.799], [8.647, 7.748, 17.627], [9.734, 5.729, 24.331], [2.733, 5.735, 24.336], [4.557, 4.943, 20.886], [6.342, 0.734, 22.268], [6.237, 4.295, 25.87], [9.248, 8.504, 21.462], [3.317, 3.203, 20.999], [6.232, 7.101, 25.798], [0.986, 1.9, 23.865], [7.984, 3.146, 25.448], [10.892, 3.066, 21.472], [9.738, 0.432, 22.265], [9.732, 9.538, 25.857], [9.782, 6.15, 22.315], [9.289, 4.962, 19.231], [9.735, 0.485, 24.34], [4.321, 7.337, 20.293], [7.982, 7.142, 23.844], [1.658, 4.461, 20.918], [5.563, 7.409, 16.213], [3.029, 9.0, 20.081], [10.107, 6.334, 17.823], [0.85, 10.269, 18.516], [4.157, 8.296, 15.826], [2.704, 8.306, 21.861], [2.103, 8.182, 18.623], [6.597, 8.467, 17.263], [1.703, 7.304, 14.134], [1.093, 9.426, 20.606], [2.793, 5.848, 14.72], [10.641, 1.138, 19.43], [8.658, 2.863, 11.428], [8.911, 8.198, 15.69], [5.231, 1.376, 19.577], [2.197, 4.221, 14.516], [7.432, 6.052, 16.826], [9.928, 9.128, 18.302], [4.57, 5.757, 14.774], [7.354, 9.887, 19.399], [8.069, 3.915, 18.119], [2.342, 6.038, 16.449], [5.6, 3.238, 14.258], [2.6, 10.715, 19.368], [5.01, 6.065, 17.342], [0.902, 4.296, 12.467], [6.458, 4.699, 17.628], [5.803, 10.486, 18.572]]}, "run_times": ["melt and quench of 2 cells with the learned potential PET-MAD, 64 runs (172 atoms): 2,232 to 5,396 s each on 4 vCPUs (AMD EPYC, Intel Xeon).", "r²SCAN relaxation, 128 runs (172 atoms): 120 to 1,000 s each on 16 vCPUs (AMD EPYC, Intel Xeon).", "HSE06 single point, 4 runs (172 atoms): 479 to 562 s each on 16 vCPUs (AMD EPYC)."]}